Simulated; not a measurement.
{"formula": "MgZn2Cr3O8", "space_group": "R-3m", "property": "plasma frequency and Fermi velocity", "method": {"name": "r²SCAN+U (U = 1 eV on Cr)", "program": "The DFT code and BoltzTraP2 26.3.1", "known_error": "In our tests on 28 metals, its plasma frequencies missed the measured ones by 13% in the median and were mostly too high, most of all in the magnets Fe and FeSn, at 1.7 and 2.6 times the measured."}, "notes": ["BoltzTraP2 interpolated the bands from 417 irreducible k-points. The sums over the Fermi surface are at 300 K, without spin–orbit coupling. The plasma frequency is Drude's, unscreened. All electrons are taken to have one mean free path λ, which isn't calculated. Correlations that make electrons heavier are left out.", "These figures depend on the U, and this method can leave a real Mott insulator metallic.", "These are the figures of the magnetic order that is given, and can change much with that order.", "The remaining notes are on the crystal's structure and ground state.", "r²SCAN+U can choose the wrong magnetic order, or give one to a crystal that really has none."], "caution": "Some of these results are doubtful; see the notes after them.", "values": {"plasma_frequency_eV": 0.7, "rms_fermi_velocity_1e5_m_per_s": 1.18, "resistivity_times_mean_free_path_1e-16_ohm_m2": 124, "lowest_plasma_frequency_eV": 0.68, "highest_plasma_frequency_eV": 0.71, "resistivity_times_mean_free_path_along_best_axis_1e-16_ohm_m2": 121, "resistivity_times_mean_free_path_along_worst_axis_1e-16_ohm_m2": 131, "spin_polarisation_of_current_percent": 100}, "structure": {"cell": {"a": 5.89, "c": 14.355}, "sites": [["Mg", "3a", 0, 0, 0], ["Zn", "6c", 0, 0, 0.3793], ["Cr", "9d", 0.5, 0, 0.5], ["O", "6c", 0, 0, 0.2403], ["O", "18h", 0.1531, 0.8469, 0.0922]], "relaxed_in": "r²SCAN+U (U = 1 eV on Cr)", "starting_structure": "a guess, made by putting other elements into another crystal's structure, and relaxing or resizing it with learned potentials"}, "ground_state": {"method": "r²SCAN+U", "program": "dft", "energy_above_hull_meV_per_atom": 9, "magnetic_order": "ferromagnetic"}, "notes_on_the_results": {"notes": ["The plasma frequency is 0.71 eV in the ab plane and 0.68 along c, with a root mean square of 0.70.", "The resistivity times λ is 121 × 10⁻¹⁶ Ω m² in the ab plane and 131 along c, with a harmonic mean of 124.", "The mean plasma frequency is 0.70 eV for the majority spin and 0.00 eV for the minority spin, which add in squares. In these sums the two spins have 0.14 and 0.00 states per eV and atom. With one relaxation time, the current's spin polarisation is 100%, in favour of the majority spin.", "In this method it has few carriers, whose number rests on a slight overlap of the bands, so these figures are only rough.", "The remaining notes are on the crystal's structure and ground state.", "The crystal comes out as a metal with its U, which suits insulators: a U favours moments, and an order of charges or orbitals that would open a gap can be missed."]}, "run_times": {"this_property": ["r²SCAN+U single point with band energies, 5 runs (14 atoms, 784 k-points, spin-polarised): from 18 s (bands at 65 k-points) to 42 s (bands at 320 k-points) on 16 vCPUs (AMD EPYC), summing to 2.5 min.", "BoltzTraP2, band interpolation and Boltzmann transport, 3 runs (14 atoms, 5 bands): from 5 s (65 irreducible k-points) to 6 s (417 irreducible k-points) on 4 vCPUs (AMD EPYC), summing to 16 s.", "Together these used 41 vCPU-minutes."]}}